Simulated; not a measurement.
{"formula": "InVO4", "space_group": "Cmcm", "property": "each d shell's own U and V, and the gap and moments with them", "method": {"name": "linear response for U and V, starting from the crystal as relaxed in r²SCAN", "program": "dft", "settings": {"element": "V"}, "run_in": "PBEsol+U+V", "as_run": ["The DFT code calculated U and V by linear response in PBEsol, without spin and with no atom moved, and repeated that until they were self-consistent."], "by_quantity": ["band gap: PBEsol with its own U and V"], "in_general": "U, the repulsion within a d shell, and V, that with the ligands' p shells, come from their occupations' response to shifted levels, self-consistently in PBEsol, on the ground state's structure and magnetic order. A U belongs to its functional and orbitals, here the 2+ ions'. Gaps missed measured ones by 0.7 eV on average. A 3d oxide's valence top can be falsely O p, as in LiCoO₂. The DFT code calculates the states, their responses and each U and V. Our own scripts take means, gaps and orbitals' shares from its outputs, and the middle of any V that it gives only as a range.", "caveats": ["U and V are calculated, but the orbitals on which they act were chosen here partly for giving gaps nearer to some measured ones, perhaps including this crystal's."]}, "notes": ["The DFT code calculated U and V by linear response in PBEsol, without spin and with no atom moved, and repeated that until they were self-consistent."], "structure": {"cell": {"a": 5.745, "b": 8.523, "c": 6.645}, "sites": [["In", "4a", 0, 0, 0], ["V", "4c", 0, 0.3599, 0.25], ["O", "8f", 0, 0.248, 0.0458], ["O", "8g", 0.2431, 0.9752, 0.25]], "relaxed_in": "r²SCAN", "starting_structure": "a measured one from the Crystallography Open Database"}, "values": {"mean_U_by_linear_response_in_eV": 6.72, "mean_V_to_the_ligands_by_linear_response_in_eV": 1.64, "band_gap_by_PBEsol+U+V_in_eV": 3.6, "largest_moment_of_an_atom_by_PBEsol+U+V_in_μB": 0, "d_share_of_the_valence-band_top_by_PBEsol+U+V_in_%": 1}, "notes_on_the_results": {"notes": ["U: V 6.72 eV. V: V–O 1.53 eV at 1.66 Å and 1.74 eV at 1.77 Å.", "Raising the d levels of one V atom drives electrons out of its shell at 0.457 per eV with the potential held, and at 0.122 once the other electrons have responded. U is roughly the difference of those two rates' reciprocals.", "Occupations of the natural d orbitals, out of 1: V, 3.09 electrons, 0.37, 0.33, 0.31, 0.27 × 2 of each spin.", "Band gap: U and V give 3.60 eV, the same U alone gives 3.33 eV, and plain PBEsol gives 3.12 eV.", "Within 0.3 eV of the k-mesh's band edges, the valence band is 97% O p, and the conduction band 31% V d, 7% O p and 62% other orbitals. Here d is counted on the 2+ ions' orbitals, and the other orbitals are all the rest, such as s bands and the other cations' empty shells."]}, "run_times": {"this_calculation": ["PBEsol+U+V self-consistent Hubbard parameters by DFPT with ground states and bands (12 atoms, 16 k-points, 16-point q-mesh): 2.9 min on 16 vCPUs (AMD EPYC)."]}}